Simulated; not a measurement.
{"formula": "C8H5ClN2O2", "space_group": "P2_1/c", "property": "refractive index and optical absorption", "method": {"name": "r²SCAN+rVV10 by independent particles, moved to HSE06's gap, without excitons, local fields, phonons or spin–orbit coupling", "program": "dft", "known_error": "In our tests on three crystals of molecules or rare-gas atoms the refractive index was 6 to 9% too high, partly because their relaxed cells are denser than the measured ones."}, "notes": ["Local fields, which are strong in a molecule or a molecular ion, would lower the index most along its bonds, and can halve the birefringence, though they hardly changed a carbonate's.", "The onsets rest on HSE06's gap, which is too narrow in such crystals, and leave out excitons, which lower a real edge and so take back much of that error, or reverse it. In our two tests, that gap lay 0.3 and 0.4 eV above the measured edge of absorption.", "Coordinates of k are in the reciprocal axes of the conventional cell.", "The remaining notes are on the crystal's structure and ground state.", "In a crystal of molecules, the gap in r²SCAN+rVV10 was typically 35 to 45% narrower than by G₀W₀ in our tests."], "values": {"refractive_index_at_long_wavelengths": 1.89, "electronic_permittivity": 3.58, "refractive_index_at_589_nm": 1.99, "refractive_index_at_589_nm_by_polarisation": {"at 16° from a": 1.62, "along b": 2.06, "at 20° from c": 2.23}, "birefringence_at_long_wavelengths": 0.509, "birefringence_at_589_nm": 0.612, "abbe_number": 10, "onset_of_direct_absorption_at_1_per_μm_eV": 3.02, "onset_above_band_gap_eV": 0.02, "onset_of_direct_absorption_at_10_per_μm_eV": 3.07, "direct_absorption_at_589_nm_per_μm": 0, "efficiency_of_an_ideal_solar_cell_0.5_μm_thick_by_direct_absorption_percent": 3.8}, "structure": {"cell": {"a": 7.189, "b": 7.433, "c": 14.144, "beta": 93.24}, "sites": [["C", "4e", 0.0884, 0.2131, 0.4288], ["C", "4e", 0.1448, 0.1042, 0.8984], ["C", "4e", 0.2252, 0.1423, 0.0556], ["C", "4e", 0.2297, 0.0158, 0.9814], ["C", "4e", 0.2954, 0.1042, 0.1462], ["C", "4e", 0.305, 0.6542, 0.4979], ["C", "4e", 0.3703, 0.5668, 0.6627], ["C", "4e", 0.3742, 0.6914, 0.5897], ["H", "4e", 0.0906, 0.6326, 0.2281], ["H", "4e", 0.1024, 0.0932, 0.5631], ["H", "4e", 0.2875, 0.2004, 0.2034], ["H", "4e", 0.3085, 0.7535, 0.4422], ["H", "4e", 0.4246, 0.6039, 0.7328], ["O", "4e", 0.0058, 0.0955, 0.3805], ["O", "4e", 0.1447, 0.616, 0.294], ["N", "4e", 0.1019, 0.0564, 0.8123], ["N", "4e", 0.1396, 0.1998, 0.5221], ["Cl", "4e", 0.4696, 0.5974, 0.1145]], "relaxed_in": "r²SCAN+rVV10", "starting_structure": "a measured one from the Crystallography Open Database"}, "ground_state": {"method": "r²SCAN+rVV10", "program": "dft", "energy_above_hull_meV_per_atom": 342, "magnetic_order": "none"}, "notes_on_the_results": {"notes": ["Every transition is moved up by 0.80 eV, which makes the least direct gap 3.02 eV, as in HSE06. That is also its band gap, to within 0.02 eV.", "The transition across r²SCAN+rVV10's least direct gap, at the zone-boundary point k = (0.5, 0, 0), is forbidden or nearly so: its Kane energy 2|p|²/m is under 0.01 eV. The first transition at that point whose mean Kane energy is 1 eV or more lies 1.76 eV higher. But absorption is strong just above that gap, so the transition across the least direct gap doesn't describe the edge.", "Some polarisation reaches 1 per μm at 3.02 eV, and each has done so by 3.76 eV. But they don't all reach it at once until 4.04 eV.", "Up to 10 eV, the mean ε₂, smoothed by 0.1 eV, has 6 peaks, of which the lowest in energy and the most prominent are 1.6 at 3.4 eV, 5.7 at 4.1 eV, 5.9 at 5.0 eV and 2.2 at 6.6 eV.", "Sunlight (AM1.5G) offers 1.8 mA/cm² above the band gap of 3.00 eV, of which a film 500 nm thick on a mirror, with no reflection at its front, absorbs 1.5. With only the radiative loss of a perfect absorber with that gap, a film's efficiency would be 3.8%.", "The remaining notes are on the crystal's structure and ground state.", "Its volume ends 5% smaller than in the measured structure from which it began. The calculation leaves out thermal and zero-point expansion."]}, "run_times": {"this_property": ["HSE06 single point with band energies (72 atoms, 18 k-points, bands at 8 k-points): 52 s on 32 vCPUs (Intel Xeon).", "r²SCAN+rVV10 single point with independent-particle optics (72 atoms, 24 k-points, 311 bands, k·p interpolation between the k-points): 86 s on 16 vCPUs (Intel Xeon).", "r²SCAN+rVV10 single point with independent-particle optics (72 atoms, 24 k-points, 1 k-point for the optics, 94 empty bands): 62 s on 16 vCPUs (Intel Xeon).", "Together these used 67 vCPU-minutes."]}}